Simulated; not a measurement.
{"formula": "Y3SnC", "space_group": "Pm-3m", "property": "orbital make-up of the electronic states", "method": {"name": "r²SCAN, with Löwdin's projections of the states", "program": "our DFT code", "known_error": "In our tests on 61 crystals, our DFT code and VASP agreed within 0.05 eV on a centre and 1 point on a share nine times in ten, but another choice of orbitals often changes a share by 10 to 60% of itself, and typically moves a centre by 0.1 eV, or by 0.3 for an early metal's d and 0.7 for a metal's p."}, "notes": ["Our DFT code projects the states on free atoms' orbitals, made orthogonal by Löwdin's method, and our own script averages over energy, so counts and shares are approximate.", "A shell's centre is the mean energy of the middle 80% of its filled states, over all its element's atoms, and its marks are the means around their 10% and 90% points. Its count includes its share of the bonds, so a formally empty shell has one too.", "Energies are from the Fermi level, and states are counted down to −17 eV. A shell may have gaps between its marks, so its centre is a mean and needn't be a level. Weight in a distant band can pull a mark far out, and the centre too.", "Densities of states are of both spins, and are converged to about 5%, except beside narrow peaks and in dips. Those at the Fermi level are averaged over about 0.1 eV, so beside a steep edge they take in its tail.", "The rest of the states lies in shells that aren't named, such as most elements' outer s, or in no orbital, as between the atoms. Most metals' empty p shells aren't projected on, so their neighbours' counts and shares take in part of that weight.", "The d shell of Y is wide enough to take in part of the neighbours' states, so its weight in the filled states and at the Fermi level can be too high.", "These states are calculated without spin–orbit coupling, which would split Sn 5p."], "structure": {"cell": {"a": 4.887}, "sites": [["Y", "3c", 0, 0.5, 0.5], ["Sn", "1a", 0, 0, 0], ["C", "1b", 0.5, 0.5, 0.5]], "relaxed_in": "r²SCAN", "starting_structure": "a calculated one from the Materials Project"}, "values": {"filled_shells": {"Y 4d": {"electrons_per_atom": 2.0, "centre_eV": null, "lower_mark_eV": null, "upper_mark_eV": -0.5}, "Sn 5s": {"electrons_per_atom": 1.4, "centre_eV": -7.85, "lower_mark_eV": -8.2, "upper_mark_eV": -7.2}, "Sn 5p": {"electrons_per_atom": 3.2, "centre_eV": -2.54, "lower_mark_eV": -3.9, "upper_mark_eV": -1.9}, "C 2p": {"electrons_per_atom": 3.4, "centre_eV": -2.56, "lower_mark_eV": -3.9, "upper_mark_eV": -1.6}}, "states_at_the_fermi_level_per_eV_per_atom": 0.44, "mean_states_per_eV_per_atom_in_ranges_from_the_fermi_level": {"−1.5 to 0 eV": 0.19, "−0.3 to 0 eV": 0.36, "0 to 0.3 eV": 0.5, "0 to 1.5 eV": 0.85}, "shares_at_the_fermi_level_percent": {"Y 4d": 92, "C 2p": 2, "Sn 5p": 1, "the rest": 4}, "states_at_the_fermi_level_per_eV_per_atom_of_its_element": {"Y 4d": 0.67, "Sn 5s": 0.003, "Sn 5p": 0.022, "C 2p": 0.048}}, "ground_state": {"method": "r²SCAN", "program": "our DFT code", "energy_above_hull_meV_per_atom": 0, "magnetic_order": "none"}, "notes_on_the_results": {"notes": ["Part of Y 4d lies far down, among the s bands, which pull its lower mark down to −7.3 eV, and can pull its centre too, which comes out at −2.59 eV, so neither is given as a value.", "Within 1.5 eV of the Fermi level the density of states, per eV and atom and averaged over about 0.1 eV, is highest (2.13) at +1.45 eV. Within 1.5 eV of the Fermi level it is lowest (0.058) at −0.95 eV."]}, "run_times": {"this_property": ["Our DFT code, r²SCAN single point with density of states (5 atoms, 7×7×7 k-mesh, 14×14×14 k-mesh for the density of states): 11 s on 4 vCPUs (AMD EPYC)."]}}